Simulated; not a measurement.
{"formula": "Cu2ICl", "space_group": "I-42d", "property": "band gap", "method": {"name": "HSE06, without phonons or spin–orbit coupling, but for the values that name the coupling", "program": "dft", "known_error": "In our tests on 80 compounds of Cu or Ag, HSE06 missed the measured gap by 0.35 eV on average, and was usually too narrow."}, "notes": ["The change that spin–orbit coupling makes to the gap is from HSE06 made self-consistent with it.", "The remaining notes are on the crystal's structure and ground state.", "r²SCAN binds monovalent Cu in halides too weakly against divalent Cu and the metal, by 0.3 to 0.5 eV for each Cu atom in our tests against measurement. So it makes the real CuCl, CuBr and CuI unstable, and halides with less Cu too stable."], "structure": {"cell": {"a": 5.645, "c": 11.58}, "sites": [["Cu", "8d", 0.2868, 0.25, 0.125], ["I", "4a", 0, 0, 0], ["Cl", "4b", 0, 0, 0.5]], "relaxed_in": "r²SCAN", "starting_structure": "a calculated one from the Alexandria database"}, "values": {"band_gap_eV": 2.54, "gap_type": "direct", "valence_top_at": "Γ", "conduction_bottom_at": "Γ", "least_direct_gap_eV": 2.54, "band_gap_with_spin_orbit_eV": 2.44, "least_direct_gap_with_spin_orbit_eV": 2.44}, "ground_state": {"method": "r²SCAN", "program": "dft", "energy_above_hull_meV_per_atom": 55, "band_gap_eV": 1.35, "band_gap_with_spin_orbit_eV": 1.3, "magnetic_order": "none"}, "run_times": {"this_property": ["HSE06 single point with band energies (8 atoms, 75 k-points, bands at 2 k-points): 48 s on 16 vCPUs (Intel Xeon).", "HSE06 single point (8 atoms, 3×3×3 k-mesh): 12 s on 16 vCPUs (Intel Xeon).", "HSE06+SOC single point (8 atoms, 3×3×3 k-mesh): 79 s on 16 vCPUs (Intel Xeon).", "Together these used 37 vCPU-minutes."]}}